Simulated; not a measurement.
{"formula": "GdFe2Ge2", "space_group": "I4/mmm", "property": "plasma frequency and Fermi velocity", "method": {"name": "r²SCAN", "program": "The DFT code and BoltzTraP2 26.3.1", "known_error": "In our tests on 28 metals, its plasma frequencies missed the measured ones by 13% in the median and were mostly too high, most of all in the magnets Fe and FeSn, at 1.7 and 2.6 times the measured."}, "notes": ["BoltzTraP2 interpolated the bands from 556 irreducible k-points. The sums over the Fermi surface are at 300 K, without spin–orbit coupling. The plasma frequency is Drude's, unscreened. All electrons are taken to have one mean free path λ, which isn't calculated. Correlations that make electrons heavier are left out.", "These are the figures of the magnetic order that is given, and can change much with that order.", "The remaining notes are on the crystal's structure and ground state.", "r²SCAN can give a metal moments that are too large, or that the real one lacks, and can choose the wrong order."], "caution": "The crystal's structure or ground state is in some doubt; see the notes after the results.", "values": {"plasma_frequency_eV": 3.96, "rms_fermi_velocity_1e5_m_per_s": 5.57, "resistivity_times_mean_free_path_1e-16_ohm_m2": 19.4, "lowest_plasma_frequency_eV": 3.73, "highest_plasma_frequency_eV": 4.38, "resistivity_times_mean_free_path_along_best_axis_1e-16_ohm_m2": 18.4, "resistivity_times_mean_free_path_along_worst_axis_1e-16_ohm_m2": 20.0, "spin_polarisation_of_current_percent": 64}, "structure": {"cell": {"a": 3.932, "c": 10.925}, "sites": [["Gd", "2a", 0, 0, 0], ["Fe", "4d", 0, 0.5, 0.25], ["Ge", "4e", 0, 0, 0.3844]], "relaxed_in": "r²SCAN", "starting_structure": "a calculated one from the Materials Project"}, "ground_state": {"method": "r²SCAN", "program": "dft", "energy_above_hull_meV_per_atom": 0, "magnetic_order": "ferromagnetic", "kind_of_order_is_decided_in_this_method": false}, "notes_on_the_results": {"notes": ["The plasma frequency is 3.73 eV in the ab plane and 4.38 along c, with a root mean square of 3.96.", "The resistivity times λ is 20.0 × 10⁻¹⁶ Ω m² in the ab plane and 18.4 along c, with a harmonic mean of 19.4.", "The mean plasma frequency is 3.58 eV for the majority spin and 1.69 eV for the minority spin, which add in squares. In these sums the two spins have 0.15 and 0.18 states per eV and atom, with root-mean-square velocities of 7.44 and 3.23 × 10⁵ m/s. With one relaxation time, the current's spin polarisation is 64%, in favour of the majority spin.", "The remaining notes are on the crystal's structure and ground state.", "The magnetic order is undecided, since the lowest states are too close to rank with confidence."]}, "run_times": {"this_property": ["r²SCAN single point with band energies (5 atoms, 972 k-points, bands at 89 k-points, spin-polarised): 23 s on 4 vCPUs (AMD EPYC).", "r²SCAN single point with band energies, 4 runs (5 atoms, 972 k-points, spin-polarised): from 10 s (bands at 210 k-points) to 16 s (bands at 556 k-points) on 16 vCPUs (AMD EPYC), summing to 56 s.", "BoltzTraP2, band interpolation and Boltzmann transport, 3 runs (5 atoms, 8 bands): from 13 s (89 irreducible k-points) to 20 s (556 irreducible k-points) on 4 vCPUs (AMD EPYC), summing to 48 s.", "Together these used 20 vCPU-minutes."]}}